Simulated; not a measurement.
{"formula": "ReCl3", "space_group": "R-3m", "property": "the cohesive energy", "method": {"name": "diffusion Monte Carlo on cohesion, starting from the crystal as relaxed in r²SCAN+rVV10", "program": "QMCPACK 4.4.0; Quantum ESPRESSO 7.5", "as_run": ["QMCPACK calculated the energy by diffusion Monte Carlo, with the nodes of LDA's orbitals, for the structure that r²SCAN+rVV10 relaxed, and moved no atom."], "by_quantity": ["cohesive energy: diffusion Monte Carlo"], "in_general": "Fixed-node diffusion Monte Carlo on LDA's orbitals with ccECP pseudopotentials, extrapolated from two supercells and two time steps, without vibrations or spin–orbit coupling. In our tests this set-up missed twelve simple crystals' measurements without zero-point energy (Goldzak et al., 2022) by 0.05 eV per atom on average and 0.12 at most. r²SCAN's average was 0.06. This set-up missed some compounds of Ti or later groups' metals by up to 0.8. Quantum ESPRESSO gives the crystal's orbitals and size corrections, and QMCPACK its energy. The free atoms are QMCPACK's on PySCF's orbitals, or PySCF's alone for H, Li, Be, Na and Mg. Our own scripts extrapolate the energies.", "caveats": ["The error is that of the walks' statistics and of the extrapolation from two supercells to an endless crystal, with an allowance for the fixed nodes and the pseudopotentials. That allowance, 0.06 eV per atom, mostly cancels between two forms of one formula. But a run scatters by about 0.02, or about its statistical error where that is larger, and such scatter doesn't cancel."]}, "notes": ["QMCPACK calculated the energy by diffusion Monte Carlo, with the nodes of LDA's orbitals, for the structure that r²SCAN+rVV10 relaxed, and moved no atom.", "The error is that of the walks' statistics and of the extrapolation from two supercells to an endless crystal, with an allowance for the fixed nodes and the pseudopotentials. That allowance, 0.06 eV per atom, mostly cancels between two forms of one formula. But a run scatters by about 0.02, or about its statistical error where that is larger, and such scatter doesn't cancel. The statistical error is a chosen aim, which longer walks would lower."], "caution": "Some of these results are doubtful; see the notes after them.", "structure": {"cell": {"a": 10.215, "c": 20.3}, "sites": [["Re", "18h", 0.0787, 0.9213, 0.2742], ["Cl", "18h", 0.1059, 0.8941, 0.1657], ["Cl", "18h", 0.1059, 0.8941, 0.3887], ["Cl", "18h", 0.1569, 0.8431, 0.7235]], "relaxed_in": "r²SCAN+rVV10", "starting_structure": "a measured one from the Crystallography Open Database"}, "values": {"cohesive_energy_by_diffusion_Monte_Carlo_in_eV_per_atom": 3.42, "correction_by_diffusion_Monte_Carlo_to_the_cohesive_energy_in_eV_per_atom": null}, "notes_on_the_results": {"notes": ["Cohesive energy by diffusion Monte Carlo: 3.42 ± 0.08 eV per atom, from free atoms with the same pseudopotentials, without zero-point motion.", "r²SCAN+rVV10 itself gives 3.90 eV per atom. The difference, −0.48, doesn't count as a correction, since this set-up may have a larger error for such a compound.", "The walks were in supercells of 24 and 72 atoms at a time step of 0.025 Ha⁻¹, and in the smaller at 0.05 too. Their cohesive energies were first corrected in LDA, by +0.000 and −0.004 eV per atom for their k-points, and by −0.247 and −0.082 for their size, after Kwee, Zhang and Krakauer (2008). The extrapolation to an endless crystal then changes the larger's by +0.001, and that to no time step by −0.030. The walks' statistics alone give an error of 0.046. In our tests, compounds of Nb, Mo, Rh, Pd, W and Pt were bound too weakly, by up to 1.5 eV for each such atom, and some compounds of Re may be too, so the cohesive energy of ReCl₃ may be up to 0.38 eV per atom too low, beyond its error."], "on_the_method": {"caveats": ["In our tests, compounds of Nb, Mo, Rh, Pd, W and Pt were bound too weakly, by up to 1.5 eV for each such atom, and some compounds of Re may be too, so the cohesive energy of ReCl₃ may be up to 0.38 eV per atom too low, beyond its error."], "uncertainty_of_the_calculation": {"cohesive energy": "0.08 eV per atom"}}}, "run_times": {"this_calculation": ["Quantum ESPRESSO, LDA ground states without and with the KZK finite-size correction (24 atoms, 4×4×4 k-mesh, 430 Ry cutoff): 74 min on 32 vCPUs (AMD EPYC)."]}}